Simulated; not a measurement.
{"formula": "BaPd4SnAs2", "space_group": "P4/mmm", "property": "band gap", "method": {"name": "HSE06, without phonons or spin–orbit coupling, but for the values that name the coupling", "program": "dft", "known_error": "In our tests HSE06 closed several narrow gaps, of up to 0.3 eV, and an optical one of 0.75 eV. A zero can also be false where the real crystal has a lower symmetry."}, "values": {"band_gap_eV": 0.0, "band_gap_with_spin_orbit_eV": 0.0}, "structure": {"cell": {"a": 4.452, "c": 8.267}, "sites": [["Ba", "1a", 0, 0, 0], ["Pd", "4i", 0, 0.5, 0.3184], ["Sn", "1b", 0, 0, 0.5], ["As", "2h", 0.5, 0.5, 0.1671]], "relaxed_in": "r²SCAN", "starting_structure": "a calculated one from the Alexandria database"}, "ground_state": {"method": "r²SCAN", "program": "dft", "energy_above_hull_meV_per_atom": 77, "band_gap_eV": 0.0, "band_gap_with_spin_orbit_eV": 0.0, "magnetic_order": "none"}, "notes_on_the_results": {"notes": ["When HSE06 is made self-consistent with spin–orbit coupling, there is still no gap."]}, "run_times": {"this_property": ["HSE06 single point with band energies (8 atoms, 108 k-points, bands at 3 k-points): 24 s on 16 vCPUs (AMD EPYC).", "r²SCAN+SOC single point with band energies (8 atoms, 192 k-points, with a search for the band edges over many further k-points): 12 s on 16 vCPUs (AMD EPYC).", "HSE06+SOC single point with band energies (8 atoms, 108 k-points, bands at 2 k-points): 2.8 min on 32 vCPUs (Intel Xeon).", "Together these used 1.7 vCPU-hours."]}}